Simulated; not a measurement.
{"formula": "ScIr3B4", "space_group": "P6_3/m", "property": "Seebeck coefficient against doping and temperature", "of": {"carriers": "electrons"}, "method": {"name": "Boltzmann equation at a constant relaxation time, on r²SCAN's bands with spin–orbit coupling", "program": "The DFT code and BoltzTraP2 26.3.1", "known_error": "In our tests on six undoped semimetals at 300 K, it had the wrong sign in four, and missed the measured coefficients by 9 to 177 μV/K. In later tests with the DFT code on ScAs and WSi₂, whose bands overlap by over 1 eV, it had the right signs, and missed their small coefficients by up to 7 μV/K. Our only test on a doped crystal whose bands overlap by over 0.1 eV in r²SCAN was Cu₃SbSe₄, which is really a semiconductor, and there it missed measured coefficients by up to 340 μV/K."}, "notes": ["Each mass is that of one parabolic band with as many electrons and the same conductivity or Seebeck coefficient. Those are of the electrons alone, and count the undoped crystal's own among them.", "The values without an axis are for grains of all orientations side by side.", "While one sign of carrier conducts, the coefficient depends on how the relaxation time changes with energy, and not on its length. The second set of values has scattering in proportion to the density of states, which in doped crystals missed measurements by more, nearly always falling short, and sometimes had the wrong sign. Among undoped semimetals it had the measured sign in CoSi, NbP, NbAs, TaAs and ScAs, but on r²SCAN's bands not in Fe₂VAl.", "Doping only moves the Fermi level in the static crystal's bands, which is crude at 10²¹ per cm³. Phonon drag and polarons are left out, and whether the crystal can be so doped or so heated isn't calculated."], "caution": "Some of these results are doubtful; see the notes after them.", "structure": {"cell": {"a": 7.58, "c": 3.457}, "sites": [["Sc", "2c", "1/3", "2/3", 0.25], ["Ir", "6h", 0.3295, 0.0766, 0.25], ["B", "2b", 0, 0, 0], ["B", "6h", 0.4516, 0.4014, 0.25]], "relaxed_in": "r²SCAN", "starting_structure": "a measured one from the Crystallography Open Database"}, "values": {"net_doping_per_cm3": [1e+18, 1e+19, 1e+20, 1e+21], "seebeck_coefficient_microvolt_per_K": {"300 K": [27, 27, 28, -12], "600 K": [26, 26, 24, -12], "900 K": [13, 13, 11, -15]}, "seebeck_coefficient_with_scattering_by_density_of_states_microvolt_per_K": {"300 K": [30, 31, 34, 38], "600 K": [35, 35, 37, 35], "900 K": [24, 24, 25, 23]}, "seebeck_coefficient_by_axis_microvolt_per_K": {"a": {"300 K": [36, 36, 37, -5], "600 K": [41, 41, 40, 10], "900 K": [31, 31, 31, 12]}, "c": {"300 K": [18, 18, 19, -18], "600 K": [11, 11, 9, -30], "900 K": [-6, -6, -8, -38]}}, "conductivity_over_relaxation_time_1e18_per_ohm_m_s": {"300 K": [49, 49, 47, 37], "600 K": [51, 51, 50, 46], "900 K": [55, 55, 55, 54]}, "conductivity_over_relaxation_time_by_axis_1e18_per_ohm_m_s": {"a": {"300 K": [36, 36, 34, 25], "600 K": [39, 39, 37, 31], "900 K": [41, 41, 40, 36]}, "c": {"300 K": [74, 74, 72, 62], "600 K": [77, 77, 76, 76], "900 K": [84, 84, 84, 89]}}, "undoped_seebeck_coefficient_microvolt_per_K": {"300 K": 27, "600 K": 26, "900 K": 13}, "undoped_seebeck_coefficient_with_scattering_by_density_of_states_microvolt_per_K": {"300 K": 30, "600 K": 35, "900 K": 24}, "undoped_seebeck_coefficient_by_axis_microvolt_per_K": {"a": {"300 K": 36, "600 K": 41, "900 K": 31}, "c": {"300 K": 18, "600 K": 11, "900 K": -5}}, "undoped_conductivity_over_relaxation_time_1e18_per_ohm_m_s": {"300 K": 49, "600 K": 51, "900 K": 55}, "undoped_conductivity_over_relaxation_time_by_axis_1e18_per_ohm_m_s": {"a": {"300 K": 36, "600 K": 39, "900 K": 41}, "c": {"300 K": 74, "600 K": 77, "900 K": 84}}, "undoped_carriers_of_each_sign_per_cm3": {"300 K": 3.9e+20, "600 K": 5.1e+20, "900 K": 7.1e+20}, "fermi_level_above_the_conduction_band_bottom_eV": {"300 K": [0.3, 0.3, 0.31, 0.39], "600 K": [0.29, 0.29, 0.3, 0.38], "900 K": [0.29, 0.29, 0.29, 0.37]}, "conductivity_mass_in_electron_masses": {"300 K": [0.69, 0.69, 0.71, 0.95], "600 K": [0.81, 0.81, 0.83, 1.0], "900 K": [0.96, 0.96, 0.98, 1.1]}, "seebeck_mass_in_electron_masses": {"300 K": [0.93, 0.94, 0.99, 1.9], "600 K": [1.3, 1.3, 1.3, 1.9], "900 K": [1.5, 1.5, 1.5, 1.8]}, "highest_power_factor_over_relaxation_time_1e10_W_per_m_K2_s": {"300 K": 0.55, "600 K": 0.67, "900 K": 1.3}, "doping_at_that_power_factor_per_cm3": {"300 K": 1e+21, "600 K": 1e+21, "900 K": 1e+21}, "seebeck_coefficient_at_that_power_factor_microvolt_per_K": {"300 K": -12, "600 K": -12, "900 K": -15}, "overlap_of_these_bands_eV": 0.42}, "ground_state": {"method": "r²SCAN", "program": "dft", "energy_above_hull_meV_per_atom": 0, "magnetic_order": "none"}, "notes_on_the_results": {"notes": ["The undoped crystal's own electrons and holes change the coefficient by 10 μV/K or more up to 10²¹ per cm³ at 300 K, up to 10²¹ at 600 K and up to 10²¹ at 900 K, and the second set's often at heavier doping and lower temperature too. Those values, of which some even have their sign reversed, hang on the overlap, and on giving electrons and holes the same relaxation time. r²SCAN can close a real gap. HSE06 gives these bands no gap.", "The bands have an overlap of 0.42 eV, against an overlap of 0.74 eV without spin–orbit coupling. A narrow gap or an overlap can change much with the method, and these results with it.", "Within 0.3 eV of their bottom, the conduction bands have minima at a point near k = (0, 0, 0.16) (2 valleys). Here k is in the reciprocal axes of the conventional cell. Valleys with a barrier of under 15 meV between them count as one.", "BoltzTraP2 interpolated the bands from 683 k-points that symmetry leaves distinct, and misses further points in and around the overlap by about 1 meV.", "If the real crystal has a gap, even HSE06 may leave it too narrow or closed, since the structure was relaxed without one, which can move the bonds that set it.", "The undoped values hang on the overlap, and the coefficient above all on the assumption that electrons and holes have the same relaxation time.", "The highest power factor is sought among the dopings of 10¹⁷ to 10²¹ per cm³ that give the coefficient the carriers' own sign, and leave the Fermi level within 0.5 eV of the overlap. At 300, 600 and 900 K it is still rising at one of those limits. At 300, 600 and 900 K its coefficient is under 100 μV/K in size, so the carriers' own conduction of heat would leave a poor thermoelectric."]}, "run_times": {"this_property": ["r²SCAN+SOC single point with band energies, 6 runs (16 atoms, 432 k-points): from 24 s (bands at 30 k-points) to 57 s (bands at 132 k-points) on 16 vCPUs (AMD EPYC), summing to 4.4 min.", "BoltzTraP2, band interpolation and Boltzmann transport (16 atoms, 8 bands, 683 irreducible k-points): 31 s on 4 vCPUs (Intel Xeon).", "BoltzTraP2, band interpolation and search for valleys (16 atoms, 8 bands, 683 irreducible k-points): 26 s on 4 vCPUs (Intel Xeon).", "Together these used 74 vCPU-minutes."]}}